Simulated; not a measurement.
{"formula": "KCaPuF6", "space_group": "P-31c", "property": "orbital make-up of the electronic states", "method": {"name": "r²SCAN+U (U = 1 eV on Pu), with Löwdin's projections of the states", "program": "dft", "known_error": "We haven't tested it with a U on an f shell, and without a U another choice of orbitals often changes a share by 10 to 60% of itself, and typically moves a centre by 0.1 eV, or by 0.3 for an early metal's d and 0.7 for a metal's p."}, "notes": ["The DFT code projects the states on free atoms' orbitals, made orthogonal by Löwdin's method, and our own script averages over energy, so counts and shares are approximate.", "A shell's centre is the mean energy of the middle 80% of its filled states, over all its element's atoms, and its marks are the means around their 10% and 90% points. Its count includes its share of the bonds, so a formally empty shell has one too.", "What a shell has below the lowest energy that is counted, as in the 2s bands of N, O and F, is left out, so its count can be short.", "Energies are from the valence-band top, and states are counted down to −12 eV, or −17 for K 3p. A shell may have gaps between its marks, so its centre is a mean and needn't be a level. Weight in a distant band can pull a mark far out, and the centre too.", "The U lowers the filled states of the shell that it acts on and raises the empty ones, so these figures depend on its size.", "In reality the 5f states of Pu are much changed by spin–orbit coupling and by correlation, which are left out, so their figures are only a rough guide.", "The shares of the highest filled and the lowest empty state are means over any states that are degenerate with them. Those within 0.3 eV can differ, since a flatter band nearby can outweigh that state.", "The rest of the states lies in shells that aren't named, such as most elements' outer s, or in no orbital, as between the atoms. Most metals' empty p shells aren't projected on, so their neighbours' counts and shares take in part of that weight.", "The empty d shell of Ca is projected on for the shares, and not for the counts.", "The d shells of Ca and Pu are wide enough to take in part of the neighbours' states, so their weight in the filled states can be too high.", "The remaining notes are on the crystal's structure and ground state.", "With spin–orbit coupling a gap in r²SCAN+U is usually too narrow, so it needn't be nearer the real one than the gap without.", "r²SCAN+U can choose the wrong magnetic order, or give one to a crystal that really has none."], "caution": "The crystal's structure or ground state is in some doubt; see the notes after the results.", "structure": {"cell": {"a": 6.266, "c": 9.975}, "sites": [["K", "2b", 0, 0, 0], ["Ca", "2c", "1/3", "2/3", 0.25], ["Pu", "2d", "2/3", "1/3", 0.25], ["F", "12i", 0.0046, 0.3674, 0.1394]], "relaxed_in": "r²SCAN+U (U = 1 eV on Pu)", "starting_structure": "a calculated one from the Alexandria database"}, "values": {"filled_shells": {"K 3p": {"electrons_per_atom": 6.0, "centre_eV": -13.13, "lower_mark_eV": -13.2, "upper_mark_eV": -13.1}, "Pu 6d": {"electrons_per_atom": 0.9, "centre_eV": -5.65, "lower_mark_eV": -5.9, "upper_mark_eV": -5.1}, "Pu 5f": {"electrons_per_atom": 5.2, "centre_eV": -0.47, "lower_mark_eV": -2.8, "upper_mark_eV": 0.0}, "F 2p": {"electrons_per_atom": 5.6, "centre_eV": -5.09, "lower_mark_eV": -5.9, "upper_mark_eV": -4.5}}, "shares_within_0.3_eV_of_the_valence_band_top_percent": {"Pu 5f": 96, "F 2p": 3, "the rest": 1}, "shares_within_0.3_eV_of_the_conduction_band_bottom_percent": {"Pu 5f": 93, "F 2p": 5, "the rest": 2}, "shares_of_the_highest_filled_state_percent": {"Pu 5f": 96, "F 2p": 3, "the rest": 1}, "shares_of_the_lowest_empty_state_percent": {"Pu 5f": 94, "F 2p": 4, "the rest": 2}, "other_spins_edge_below_the_valence_band_top_eV": 4.35, "other_spins_edge_above_the_conduction_band_bottom_eV": 0.79, "top_and_bottom_have_opposite_spins": false}, "ground_state": {"method": "r²SCAN+U", "program": "dft", "energy_above_hull_meV_per_atom": 139, "magnetic_order": "ferromagnetic", "kind_of_order_is_decided_in_this_method": false}, "notes_on_the_results": {"notes": ["The highest energy at which K 3p holds most of the states is −13.09 eV, and the next band begins 7.05 eV above that.", "The remaining notes are on the crystal's structure and ground state.", "The ground state's moments on plutonium are the spins alone, without the orbital moments that spin–orbit coupling brings. The real moments on plutonium, and their order, may be quite different, or they may vanish.", "The magnetic order is undecided, since the lowest states are too close to rank with confidence.", "An order of the f orbitals strains the crystal by up to 0.4% and shifts atoms by up to 0.02 Å, which is averaged out in the structure that is given.", "The electrons with a U may settle in several states, and this is the lowest that a search found in this cell."]}, "run_times": {"this_property": ["r²SCAN+U single point with density of states, 2 runs (18 atoms, 75 k-points, 600-point k-mesh for the density of states, spin-polarised): 55 s to 3.4 min each on 16 vCPUs.", "Of these, the runs added for the analysis of the shells (methods run: r²SCAN+U) used 15 vCPU-minutes.", "Of these, the runs added for the analysis of the band edges (methods run: r²SCAN+U) used 54 vCPU-minutes.", "A calculation may also rest on runs that weren't added for it."]}}